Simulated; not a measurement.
{"material": "C2/m GaTe(20-1) on I4/mmm XeF₂(101)", "family": "junctions of semiconductors and insulators", "design": {"substrate": "XeF2", "film": "GaTe", "fit": 1}, "method": "One abrupt interface between two stoichiometric slabs in vacuum, at 0 K, with the film strained to the substrate. Indices are on the axes of each space group's standard setting. Each crystal was relaxed beforehand in r²SCAN+rVV10 in VASP. The learned potential PET-MAD ranked its faces and endings, and with D3 chose the arrangement, and but for magnetic metals and some other magnets set the film's thinning and inner displacements and each slab's far face, which DFT holds as they are. r²SCAN+rVV10 in our DFT code (PAW, 480 eV, dipole correction) relaxed up to 6 Å on each side of the interface, and the same atoms of each slab alone, for up to three pairs of endings. The values are those of the pair with the highest work of separation less the cost of its two cuts, which is the potential's less what the bare slabs gain in DFT. Band edges are those of the unstrained bulk crystals in HSE06, plus any spin–orbit shift from r²SCAN in VASP, lined up by the atoms' potentials in each slab's middle, and followed to the interface along any field there.", "check_against_measurements": {"summary": "The valence offsets were compared with published measurements on 103 pairs, whatever face was measured, and the conduction offsets on 40, many of them derived from measured gaps. They were 0.91 and 0.93 eV off (root mean square). Half of the valence offsets were within 0.38 eV, but 19 missed by over 1 eV, and the worst by 3.9 eV. Sorted afterwards, those with a face that is said to be made neutral by a partly filled plane, or with a warning of a field, did no better than predicting no change, and those with a gap of over 6 eV were about 1.2 eV off. The work and the dipole are unchecked. About a fifth of the library was added after this comparison: most of its magnets, ordered alloys and semimetals, every crystal of over 24 atoms, and those with Pr, Nd or a noble gas.", "properties": {"valence offset": {"bar": "missed, with a mean error in a change of 0.92 eV, against a bar of 0.35 and 1.76 for predicting no change", "least_change_taken_as_resolved": "0.95 eV"}, "conduction offset": {"bar": "missed, with a mean error in a change of 0.70 eV, against a bar of 0.35 and 1.42 for predicting no change", "least_change_taken_as_resolved": "0.95 eV"}}}, "known_limit": "Our DFT code often warns that a k-mesh, which is shifted off Γ, lacks the crystal's symmetry. For 107 bulk crystals with that warning, the HSE06 gaps were within 0.1 eV of VASP's. Its effect on the slabs is untested.", "warnings": ["Nothing tests how far the two crystals would react in time, or whether this interface could be grown. Other faces, endings or oxygen contents can give very different values."], "substrate": {"formula": "XeF2", "space_group": "I4/mmm", "lattice_lengths_A": [4.113, 4.113, 7.028], "face": "(101)", "cells_in_the_ending": 1, "outer_planes_before_relaxing": "F, Xe at 1.0 Å, F at 2.0 Å", "on_the_relaxed_bare_face": "each element's outermost atom lies at a depth of 0.0 Å for F and 1.0 Å for Xe", "hse06_gap_eV": 3.88, "r2scan_rvv10_gap_without_spin_orbit_coupling_eV": 2.94, "spin_orbit_coupling_included": true, "bare_ionisation_energy_eV": 8.45, "bare_electron_affinity_eV": 4.57}, "film": {"formula": "GaTe", "space_group": "C2/m", "lattice_lengths_A": [17.613, 4.071, 10.493], "face": "(20-1)", "cells_in_the_ending": 1, "outer_planes_before_relaxing": "Te, Te₂ at 0.8 Å, Ga₂ at 1.5 Å, Ga at 2.4 Å", "on_the_relaxed_bare_face": "each element's outermost atom lies at a depth of 0.0 Å for Te and 1.3 Å for Ga", "note": "The lattice lengths are the unstrained crystal's, and the bare levels the strained film's.", "hse06_gap_eV": 1.65, "r2scan_rvv10_gap_without_spin_orbit_coupling_eV": 1.33, "spin_orbit_coupling_included": true, "bare_ionisation_energy_eV": 5.1, "bare_electron_affinity_eV": 3.45}, "fit": "1 cell of GaTe(20-1) on 3 of XeF₂(101), with [010] along [010], in 50.2 Å² and 90 atoms; the film is strained by +3.1% and +1.0% in the plane and −2.2% along its normal", "values": {"valence_offset_eV": 3.08, "conduction_offset_eV": 0.86, "work_of_separation_J_per_m2": 0.24, "shortest_distance_across_A": 3.21, "interface_dipole_eV": -0.27, "alignment": "staggered (type II), with the lower conduction edge in XeF₂ and the higher valence edge in GaTe"}, "standard_errors": {}, "definitions": {"valence_offset_eV": "The film's valence edge less the substrate's.", "conduction_offset_eV": "The film's conduction edge less the substrate's.", "work_of_separation_J_per_m2": "The energy to part the interface into two relaxed slabs, with the film still strained.", "shortest_distance_across_A": "The shortest distance between an atom of the substrate and one of the film.", "interface_dipole_eV": "How far joining raises the film's levels against the substrate's, from where a common vacuum level puts them."}, "search": ["the learned potential PET-MAD, with D3's dispersion, relaxed 32 placings, and has a work of separation of 0.44 J/m² for this one", "XeF₂ ends, before relaxing and in one cell of its face, in F, Xe at 1.0 Å, F at 2.0 Å", "GaTe ends, before relaxing and in one cell of its face, in Te, Te₂ at 0.8 Å, Ga₂ at 1.5 Å, Ga at 2.4 Å"], "other_endings": [], "bonding": "shortest distance across 3.21 Å (Te–F, the film's atom first); contacts within 1.17 times their covalent radii and 0.7 Å of both atoms' shortest: none", "structure": {"cell_A": [[4.113, 0.0, 0.0], [-2.056, 12.214, 0.0], [0.0, 0.0, 56.0]], "symbols": "F Xe F F Xe F F Xe F F Xe F F Xe F F Xe F F Xe F F Xe F F Xe F F Xe F F Xe F F Xe F F Xe F F Xe F F Xe F F Xe F F Xe F F Xe F Te Te Te Ga Ga Ga Ga Ga Ga Te Te Te Te Te Te Ga Ga Ga Ga Ga Ga Te Te Te Te Te Te Ga Ga Ga Ga Ga Ga Te Te Te", "substrate_atoms": 54, "positions_from_the_learned_potential_A": [[2.03, 11.55, 7.03], [2.04, 9.83, 8.09], [2.04, 8.08, 9.13], [-0.01, 9.68, 10.64], [2.05, 12.03, 11.72], [2.06, 10.3, 12.78], [-0.0, 11.8, 14.29], [-0.0, 10.05, 15.31], [-0.0, 8.31, 16.33], [2.06, 9.81, 17.84], [-0.0, 12.13, 18.86], [-0.0, 10.39, 19.88], [2.06, 11.88, 21.39], [2.06, 10.18, 22.46], [2.06, 8.46, 23.59], [0.01, 10.04, 25.08], [0.0, 8.28, 26.05], [2.06, 10.63, 27.27], [2.03, 3.41, 7.03], [2.04, 1.69, 8.09], [-0.02, 12.16, 9.13], [-0.01, 1.53, 10.64], [2.05, 3.88, 11.72], [2.06, 2.16, 12.78], [-0.0, 3.66, 14.29], [-0.0, 1.91, 15.31], [-0.0, 0.17, 16.33], [2.06, 1.66, 17.84], [-0.0, 3.99, 18.86], [-0.0, 2.24, 19.88], [2.06, 3.74, 21.39], [2.06, 2.02, 22.45], [2.06, 0.3, 23.56], [0.01, 1.84, 25.07], [0.01, 0.11, 26.11], [2.06, 2.46, 27.03], [-0.02, 7.48, 7.03], [-0.02, 5.76, 8.09], [-0.02, 4.01, 9.13], [2.05, 5.61, 10.64], [-0.0, 7.95, 11.72], [-0.0, 6.23, 12.78], [2.06, 7.73, 14.29], [2.06, 5.98, 15.31], [2.06, 4.24, 16.33], [-0.0, 5.73, 17.84], [2.06, 8.06, 18.86], [2.06, 6.31, 19.88], [-0.0, 7.81, 21.39], [0.0, 6.09, 22.43], [0.0, 4.36, 23.52], [2.07, 5.96, 24.93], [2.06, 4.19, 25.9], [-0.0, 6.52, 27.13], [0.02, 0.22, 48.97], [0.01, 8.68, 48.25], [2.07, 3.95, 48.19], [0.02, 11.31, 47.66], [0.02, 2.4, 47.42], [2.07, 8.0, 46.65], [2.07, 5.61, 46.03], [0.02, 11.23, 45.25], [0.02, 2.3, 45.01], [2.08, 9.67, 44.5], [0.01, 4.92, 44.42], [2.07, 1.18, 43.69], [0.02, 7.72, 41.61], [2.07, 3.98, 40.88], [2.07, 11.45, 40.79], [2.07, 6.61, 40.3], [0.01, 9.89, 40.04], [0.02, 3.31, 39.27], [0.01, 0.91, 38.65], [2.07, 6.54, 37.89], [0.02, 9.81, 37.62], [0.02, 4.98, 37.13], [2.07, 0.23, 37.04], [2.07, 8.7, 36.31], [2.07, 3.03, 34.24], [2.07, 11.5, 33.5], [0.02, 6.81, 33.48], [0.02, 1.91, 32.92], [2.08, 5.25, 32.73], [0.02, 10.84, 31.87], [0.02, 8.45, 31.29], [0.02, 1.82, 30.51], [2.07, 5.16, 30.32], [2.07, 0.29, 29.74], [2.07, 7.76, 29.7], [0.02, 4.03, 29.07]], "relaxed_positions_A": [[2.03, 11.55, 7.03], [2.04, 9.83, 8.09], [2.04, 8.08, 9.13], [-0.01, 9.68, 10.64], [2.05, 12.03, 11.72], [2.06, 10.3, 12.78], [0.0, 11.8, 14.29], [0.0, 10.05, 15.31], [0.0, 8.31, 16.33], [2.06, 9.81, 17.84], [0.0, 12.13, 18.86], [0.0, 10.39, 19.88], [2.06, 11.88, 21.39], [2.06, 10.17, 22.45], [2.06, 8.46, 23.5], [0.0, 10.0, 25.07], [0.0, 8.26, 26.08], [2.06, 10.62, 27.17], [2.03, 3.41, 7.03], [2.04, 1.69, 8.09], [-0.02, 12.16, 9.13], [-0.01, 1.53, 10.64], [2.05, 3.88, 11.72], [2.06, 2.16, 12.78], [0.0, 3.66, 14.29], [0.0, 1.91, 15.31], [0.0, 0.17, 16.33], [2.06, 1.66, 17.84], [0.0, 3.99, 18.86], [0.0, 2.24, 19.88], [2.06, 3.74, 21.39], [2.06, 2.02, 22.43], [2.06, 0.29, 23.47], [0.0, 1.8, 25.0], [0.0, 0.1, 26.09], [2.06, 2.45, 26.95], [-0.02, 7.48, 7.03], [-0.02, 5.76, 8.09], [-0.02, 4.01, 9.13], [2.05, 5.61, 10.64], [-0.0, 7.95, 11.72], [0.0, 6.23, 12.78], [2.06, 7.73, 14.29], [2.06, 5.98, 15.31], [2.06, 4.24, 16.33], [0.0, 5.73, 17.84], [2.06, 8.06, 18.86], [2.06, 6.31, 19.88], [0.0, 7.81, 21.39], [-0.0, 6.08, 22.41], [0.0, 4.35, 23.44], [2.06, 5.92, 24.88], [2.06, 4.18, 25.9], [0.0, 6.5, 27.08], [0.01, 0.21, 49.03], [0.01, 8.68, 48.31], [2.07, 3.94, 48.25], [0.01, 11.3, 47.71], [0.01, 2.39, 47.48], [2.07, 8.0, 46.71], [2.06, 5.6, 46.09], [0.02, 11.22, 45.3], [0.01, 2.29, 45.07], [2.07, 9.66, 44.56], [0.01, 4.91, 44.47], [2.07, 1.17, 43.74], [0.01, 7.72, 41.67], [2.07, 3.97, 40.93], [2.07, 11.45, 40.85], [2.07, 6.61, 40.36], [0.01, 9.88, 40.1], [0.01, 3.3, 39.32], [0.01, 0.9, 38.71], [2.07, 6.54, 37.94], [0.01, 9.81, 37.68], [0.02, 4.97, 37.18], [2.07, 0.23, 37.1], [2.07, 8.7, 36.37], [2.07, 3.03, 34.29], [2.07, 11.5, 33.56], [0.01, 6.79, 33.51], [0.01, 1.91, 32.99], [2.07, 5.23, 32.78], [0.01, 10.84, 31.94], [0.01, 8.43, 31.34], [0.01, 1.8, 30.57], [2.07, 5.16, 30.37], [2.07, 0.27, 29.78], [2.07, 7.76, 29.74], [0.01, 4.02, 29.12]], "largest_force_eV_per_A": 0.019}, "notes_on_the_results": {"warnings": ["XeF₂ relaxed to a volume 9% under that of the measured structure from which it started."]}, "run_times": ["structure search with the learned potential PET-MAD and D3 (90 atoms): 201 s on 16 vCPUs (AMD EPYC).", "r²SCAN+rVV10 potentials and edges of a bulk crystal in our DFT code, 2 runs (3 to 12 atoms): 5 to 12 s each on 16 vCPUs (AMD EPYC, Intel Xeon).", "HSE06 band edges of a bulk crystal in our DFT code, 2 runs (3 to 12 atoms): 7 to 23 s each on 16 vCPUs (AMD EPYC, Intel Xeon).", "r²SCAN+rVV10 relaxation of a slab in our DFT code, 3 runs (36 to 90 atoms): 56 to 159 s each on 16 vCPUs (AMD EPYC, Intel Xeon).", "r²SCAN+rVV10 single point of a slab in our DFT code, 3 runs (36 to 90 atoms): 30 to 120 s each on 16 vCPUs (Intel Xeon)."]}